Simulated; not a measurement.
{"formula": "Al2O3", "crystal": "Al2O3", "space_group": "R-3c", "property": "how much a point defect lowers the lattice thermal conductivity", "of": {"defect": "Ni on Al's site", "site": "12c (0, 0, 0.1482)", "charge": 1, "unpaired_electrons": 0, "guest's_distance_from_that_site_in_r²SCAN_Å": 0.1, "masses_amu": {"Ni": 58.7, "Al": 27.0}, "1e20_per_cm3_as_percent_of_the_atoms": 0.085}, "series": ["Defects on Al's site in Al2O3, at a charge of +1, as scatterers of heat", "Ni on Al's site in Al2O3, at each charge, as a scatterer of heat", "Ni on Al's site in different crystals, at a charge of +1, as a scatterer of heat"], "method": {"programs": "VASP 6.6.1 for the forces, phono3py 4.13 for three-phonon scattering and the Boltzmann equation, FourPhonon 1.3 for four-phonon scattering, and our own scripts for the sum over the three lowest branches, isotope scattering (by Tamura's formula), relaxations, force constants and T-matrix", "steps": ["The defect's spin and starting structure were taken from a separate search of ours in VASP, among several structures.", "It was relaxed in r²SCAN in supercells of 80 and 160 sites, and from r²SCAN's structure in HSE06 and in PBEsol in 80, each at that method's own lattice constants, in a uniform background charge. Its distances and stretching constants are given for the large supercell in r²SCAN, and for the small one in the other two.", "In each of those, force constants were calculated for the guest and its first neighbours, and for any far-moved or spin-bearing atoms and their neighbours, by moves of ±0.02 Å, with symmetry used for equivalent atoms. In r²SCAN's small supercell that was done for the nearest 11 atoms, out to about the second neighbours, and every method takes the outer ones' part from there. HSE06 and PBEsol take the change from the small supercell to the large one from r²SCAN. Further out, to about 8 Å, the change in the force constants comes from the defect's strain and the pure crystal's third-order constants.", "Each phonon's rate of scattering is the T-matrix's, which holds to all orders for one defect in an endless crystal (after Mingo and others, 2010). It's averaged over the defect's orientations, multiplied by the concentration, and added to the phonon's other rates. A rate that is given for a frequency is a weighted mean over the phonons within about 12% of it, each scaled to it as the fourth power (or within about 20% and as the square, for the pure crystal's). So near a sharp resonance it can be far from the rate at that very frequency. Mass and bonds interfere, so their separate parts don't add up to the whole. A resonance here is a frequency at which one scattering channel's phase shift rises through an odd multiple of π/2, where that channel scatters as strongly as it can. It may be sharp or very broad, and is counted only if the shift goes on by at least 0.1π before it falls back. The shifts are found with the crystal's spectrum smoothed over about 0.2% of its highest frequency, so a resonance that needs a sharper feature of that spectrum, such as a flat band's edge, isn't counted. In 200 tests on coarser grids of frequencies and wavevectors, 96% gave the same result within 3%. In the others the lowest resonance moved by up to 60%, or was found on only one grid.", "The pure crystal was relaxed in each method, at 0 K and with no thermal expansion. HSE06's was relaxed in r²SCAN with the hybrid's change in the forces and stress added, as found in a supercell of 80 atoms.", "Its harmonic force constants come from moving each atom by ±0.02 Å, in r²SCAN in a supercell of 160 atoms. HSE06's and PBEsol's are those, plus the method's own difference from r²SCAN in 80 atoms. Each supercell has one k-point, away from Γ, and a cutoff of 420 eV. The dipoles' long-range part has VASP's Born charges in PBEsol, and the electronic permittivity in r²SCAN from our DFT code. It's multiplied by 1.01 in HSE06 and 0.92 in PBEsol, as fitted to their distant force constants.", "Its third- and fourth-order constants were fitted to the forces in small, randomly shaken supercells, in r²SCAN and in PBEsol. HSE06 has no fit of its own. It takes r²SCAN's, with the third order multiplied by 0.99, the ratio of the two methods' cubic forces in one shaken supercell.", "The conductivity is the lattice's alone, with three-phonon, four-phonon and natural isotope scattering, and is a mean over directions unless one is named. Relaxation times were summed over a mesh of 2,535 wavevectors, except in the three lowest branches, which our own script summed over 6,000 distinct ones that crowd towards Γ. There the three- and four-phonon rates are interpolated, with the three-phonon ones near Γ calculated on meshes two and four times as fine. For longer waves than were calculated, both are taken to fall as the square of the frequency. What the full solution of the Boltzmann equation adds to the relaxation times' result was taken from a mesh of 441 wavevectors, and the tunnelling between branches was added."], "known_error": "This method missed our pass mark against measurements at 300 K. For 11 impurities that give few free carriers, r²SCAN's added thermal resistivity is typically off by a factor of 1.6, either way, where the mark was 1.5. The worst three are off by 2.5 to 3, and the conductivity itself typically by 22%. Of 21 pairs of their samples that differ clearly, 15 are in the right order. A twelfth impurity gave no result. No oxide is in that check. It's much worse for dopants that give free carriers. For five in Si, 3C-SiC and GaN, the measured added resistivity is typically four times r²SCAN's, and can be far more, probably because the carriers' own scattering is left out. So these values aren't those of a crystal with that many free carriers. The change in the force constants is cut off beyond the nearest atoms, in every method alike. Against r²SCAN's own forces for a frozen sound wave, on ten dopants, that put the bonds' part of the scattering off by about 10% in the middle of the acoustic band, and by a typical factor of 1.5 (2.7 at worst) at the lowest frequencies tested, either way. Against published calculations of 12 defects, r²SCAN's added resistivity is within 40% for nine. For three shallow dopants it's about two to four times smaller than theirs, which we haven't explained."}, "results": {"r²SCAN": {"mean_conductivity_at_300_K_without_free_carriers_W_per_m_K": {"pure": 38.8, "1e17 per cm³": 38.8, "1e18 per cm³": 38.8, "1e19 per cm³": 38.4, "1e20 per cm³": 35.4, "1e21 per cm³": 24.0}, "defects_per_cm3_that_lower_it_by": {"a tenth": 1.2e+20, "half": "over 1e21"}, "with_1e20_defects_per_cm3": {"fall_at_300_K_percent": 8.9, "added_thermal_resistivity_at_300_K_m_K_per_kW": 2.5, "conductivity_at_300_K_with_part_of_the_scattering_W_per_m_K": {"the change of mass alone": 35.4, "the change of the bonds alone": 37.0}, "other_conductivities_W_per_m_K": {"across c, at 300 K": {"pure": 38.9, "with_defects": 35.5}, "along c, at 300 K": {"pure": 38.7, "with_defects": 35.2}, "at 200 K": {"pure": 76.0, "with_defects": 64.7}, "at 400 K": {"pure": 26.5, "with_defects": 24.9}, "at 600 K": {"pure": 16.7, "with_defects": 16.1}, "with boundaries that limit free paths to 20 nm, at 300 K": {"pure": 13.3, "with_defects": 12.3}, "with boundaries that limit free paths to 100 nm, at 300 K": {"pure": 22.5, "with_defects": 20.3}, "with boundaries that limit free paths to 1000 nm, at 300 K": {"pure": 32.2, "with_defects": 29.0}}, "below_which_half_of_the_heat_is_carried_by_relaxation_times_at_300_K": {"frequency_THz": {"pure": 5.1}, "free_path_nm": {"pure": 53}}, "mean_scattering_rates_of_phonons_at_300_K_per_ns": {"2 THz": {"by_the_defects": 0.2, "by_their_mass_alone": 0.11, "by_their_bonds_alone": 0.096, "in_the_pure_crystal": 33}, "3 THz": {"by_the_defects": 1.2, "by_their_mass_alone": 0.68, "by_their_bonds_alone": 0.52, "in_the_pure_crystal": 75}, "4 THz": {"by_the_defects": 4.3, "by_their_mass_alone": 3.0, "by_their_bonds_alone": 1.7, "in_the_pure_crystal": 130}, "6 THz": {"by_the_defects": 35, "by_their_mass_alone": 52, "by_their_bonds_alone": 9.8, "in_the_pure_crystal": 260}, "8 THz": {"by_the_defects": 60, "by_their_mass_alone": 78, "by_their_bonds_alone": 29, "in_the_pure_crystal": 360}, "12 THz": {"by_the_defects": 66, "by_their_mass_alone": 35, "by_their_bonds_alone": 56, "in_the_pure_crystal": 350}}}, "lowest_resonance": "none up to 15 THz, below which over 90% of the pure crystal's heat is carried", "the_guest's_neighbours": [{"to": "3 O", "distance_Å": 1.88, "stretching_constant_eV_per_Å2": 8.9}, {"to": "3 O", "distance_Å": 1.9, "stretching_constant_eV_per_Å2": 7.4}], "Al's_neighbours_in_the_pure_crystal": [{"to": "3 O", "distance_Å": 1.85, "stretching_constant_eV_per_Å2": 6.7}, {"to": "3 O", "distance_Å": 1.97, "stretching_constant_eV_per_Å2": 1.5}], "principal_stiffnesses_against_moving_that_atom_alone_eV_per_Å2": {"Ni": [34.2, 36.1, 36.1], "Al in the pure crystal": [20.3, 23.0, 23.0]}}, "HSE06": {"mean_conductivity_at_300_K_without_free_carriers_W_per_m_K": {"pure": 36.7, "1e17 per cm³": 36.7, "1e18 per cm³": 36.6, "1e19 per cm³": 36.3, "1e20 per cm³": 33.6, "1e21 per cm³": 23.0}, "defects_per_cm3_that_lower_it_by": {"a tenth": 1.2e+20, "half": "over 1e21"}, "with_1e20_defects_per_cm3": {"fall_at_300_K_percent": 8.4, "added_thermal_resistivity_at_300_K_m_K_per_kW": 2.5, "conductivity_at_300_K_with_part_of_the_scattering_W_per_m_K": {"the change of mass alone": 33.6, "the change of the bonds alone": 34.9}, "other_conductivities_W_per_m_K": {"across c, at 300 K": {"pure": 36.7, "with_defects": 33.7}, "along c, at 300 K": {"pure": 36.6, "with_defects": 33.5}, "at 200 K": {"pure": 71.3, "with_defects": 61.2}, "at 400 K": {"pure": 25.2, "with_defects": 23.7}, "at 600 K": {"pure": 15.9, "with_defects": 15.4}, "with boundaries that limit free paths to 20 nm, at 300 K": {"pure": 12.9, "with_defects": 11.9}, "with boundaries that limit free paths to 100 nm, at 300 K": {"pure": 21.5, "with_defects": 19.4}, "with boundaries that limit free paths to 1000 nm, at 300 K": {"pure": 30.5, "with_defects": 27.6}}, "below_which_half_of_the_heat_is_carried_by_relaxation_times_at_300_K": {"frequency_THz": {"pure": 5.1}, "free_path_nm": {"pure": 51}}, "mean_scattering_rates_of_phonons_at_300_K_per_ns": {"2 THz": {"by_the_defects": 0.21, "by_their_mass_alone": 0.11, "by_their_bonds_alone": 0.1, "in_the_pure_crystal": 35}, "3 THz": {"by_the_defects": 1.2, "by_their_mass_alone": 0.71, "by_their_bonds_alone": 0.57, "in_the_pure_crystal": 80}, "4 THz": {"by_the_defects": 4.5, "by_their_mass_alone": 3.2, "by_their_bonds_alone": 1.9, "in_the_pure_crystal": 140}, "6 THz": {"by_the_defects": 36, "by_their_mass_alone": 57, "by_their_bonds_alone": 11, "in_the_pure_crystal": 280}, "8 THz": {"by_the_defects": 59, "by_their_mass_alone": 75, "by_their_bonds_alone": 32, "in_the_pure_crystal": 380}, "12 THz": {"by_the_defects": 68, "by_their_mass_alone": 34, "by_their_bonds_alone": 62, "in_the_pure_crystal": 380}}}, "lowest_resonance": "none up to 15 THz, below which over 90% of the pure crystal's heat is carried", "the_guest's_neighbours": [{"to": "3 O", "distance_Å": 1.87, "stretching_constant_eV_per_Å2": 8.9}, {"to": "3 O", "distance_Å": 1.88, "stretching_constant_eV_per_Å2": 8.0}], "Al's_neighbours_in_the_pure_crystal": [{"to": "3 O", "distance_Å": 1.85, "stretching_constant_eV_per_Å2": 6.4}, {"to": "3 O", "distance_Å": 1.97, "stretching_constant_eV_per_Å2": 1.4}], "principal_stiffnesses_against_moving_that_atom_alone_eV_per_Å2": {"Ni": [36.9, 38.5, 38.5], "Al in the pure crystal": [19.9, 22.7, 22.7]}}, "PBEsol": {"mean_conductivity_at_300_K_without_free_carriers_W_per_m_K": {"pure": 35.9, "1e17 per cm³": 35.9, "1e18 per cm³": 35.9, "1e19 per cm³": 35.5, "1e20 per cm³": 32.7, "1e21 per cm³": 22.1}, "defects_per_cm3_that_lower_it_by": {"a tenth": 1.2e+20, "half": "over 1e21"}, "with_1e20_defects_per_cm3": {"fall_at_300_K_percent": 8.9, "added_thermal_resistivity_at_300_K_m_K_per_kW": 2.7, "conductivity_at_300_K_with_part_of_the_scattering_W_per_m_K": {"the change of mass alone": 32.9, "the change of the bonds alone": 34.1}, "other_conductivities_W_per_m_K": {"across c, at 300 K": {"pure": 36.1, "with_defects": 33.0}, "along c, at 300 K": {"pure": 35.5, "with_defects": 32.2}, "at 200 K": {"pure": 69.5, "with_defects": 59.1}, "at 400 K": {"pure": 24.7, "with_defects": 23.1}, "at 600 K": {"pure": 15.6, "with_defects": 15.0}, "with boundaries that limit free paths to 20 nm, at 300 K": {"pure": 12.7, "with_defects": 11.7}, "with boundaries that limit free paths to 100 nm, at 300 K": {"pure": 21.2, "with_defects": 19.0}, "with boundaries that limit free paths to 1000 nm, at 300 K": {"pure": 29.9, "with_defects": 26.9}}, "below_which_half_of_the_heat_is_carried_by_relaxation_times_at_300_K": {"frequency_THz": {"pure": 5.0}, "free_path_nm": {"pure": 49}}, "mean_scattering_rates_of_phonons_at_300_K_per_ns": {"2 THz": {"by_the_defects": 0.25, "by_their_mass_alone": 0.12, "by_their_bonds_alone": 0.12, "in_the_pure_crystal": 36}, "3 THz": {"by_the_defects": 1.4, "by_their_mass_alone": 0.8, "by_their_bonds_alone": 0.66, "in_the_pure_crystal": 81}, "4 THz": {"by_the_defects": 5.4, "by_their_mass_alone": 3.7, "by_their_bonds_alone": 2.1, "in_the_pure_crystal": 140}, "6 THz": {"by_the_defects": 45, "by_their_mass_alone": 64, "by_their_bonds_alone": 14, "in_the_pure_crystal": 280}, "8 THz": {"by_the_defects": 60, "by_their_mass_alone": 70, "by_their_bonds_alone": 34, "in_the_pure_crystal": 360}, "12 THz": {"by_the_defects": 72, "by_their_mass_alone": 31, "by_their_bonds_alone": 65, "in_the_pure_crystal": 380}}}, "lowest_resonance": "none up to 15 THz, below which over 90% of the pure crystal's heat is carried", "the_guest's_neighbours": [{"to": "3 O", "distance_Å": 1.89, "stretching_constant_eV_per_Å2": 8.3}, {"to": "3 O", "distance_Å": 1.9, "stretching_constant_eV_per_Å2": 7.1}], "Al's_neighbours_in_the_pure_crystal": [{"to": "3 O", "distance_Å": 1.86, "stretching_constant_eV_per_Å2": 6.4}, {"to": "3 O", "distance_Å": 1.97, "stretching_constant_eV_per_Å2": 1.6}], "principal_stiffnesses_against_moving_that_atom_alone_eV_per_Å2": {"Ni": [32.2, 34.0, 34.0], "Al in the pure crystal": [19.0, 21.7, 21.7]}}}, "agreement": "At 300 K, 1e20 of these defects per cm³ lower the mean conductivity by 8.9% in r²SCAN, 8.4% in HSE06 and 8.9% in PBEsol. So the methods agree closely on the added resistivity, whose largest value is 1.09 times the smallest. Beside that of the Al that it replaces, the guest's mean stiffness is 61% higher in r²SCAN, 75% higher in HSE06 and 61% higher in PBEsol. In every method the change of mass alone scatters more than that of the bonds. None of them has a resonance in the range that was searched.", "structure": {"host": {"cell_in_Å": {"r²SCAN": {"a": 4.754, "c": 12.98}, "HSE06": {"a": 4.751, "c": 12.973}, "PBEsol": {"a": 4.773, "c": 13.008}}, "sites_in_r²SCAN": [["Al", "12c", 0.0, 0.0, 0.1482], ["O", "18e", 0.3063, 0.0, 0.25]], "starting_structure": "a measured one from the Crystallography Open Database"}, "the_guest's_place_in_r²SCAN_as_fractions_of_the_cell": [0.0, 0.0, 0.156], "nearby_atoms_in_r²SCAN_in_Å_from_the_guest_with_x_along_a_and_y_in_the_plane_of_a_and_b": [["Ni", 0.0, 0.0, 0.0], ["O", 0.91, 1.38, -0.91], ["O", -1.65, 0.1, -0.91], ["O", 0.74, -1.48, -0.91], ["O", 1.45, 0.02, 1.23], ["O", -0.74, 1.24, 1.23], ["O", -0.71, -1.26, 1.23], ["Al", 0.0, 0.0, 2.61], ["Al", -2.4, 1.38, 0.37], ["Al", 0.01, -2.77, 0.37], ["Al", 2.39, 1.39, 0.37]]}, "notes": {"on all the methods": ["These values are for this defect alone, spread at random, with no clusters or precipitates. The higher concentrations may be far more than the crystal can dissolve.", "A charged defect comes with free carriers or with other defects that balance its charge, and their own scattering is left out, as is any heat that carriers conduct. For a shallow dopant, the free carriers can scatter more than the dopant does.", "The charge's pull on the ions is included only within the supercell. In 16 tests in r²SCAN, carrying it on to 11 Å by Coulomb's law typically raised the added resistivity by about 10% (from −4 to +21%), so it's probably a little low here, unless other charges screen that pull. The rates at the lowest frequencies typically rose by half, and at most nearly threefold, while some others fell. In 56 more tests it moved the lowest resonance by over 10% in about a tenth, and at most by a factor of two.", "Spin–orbit coupling is left out.", "In r²SCAN, the added resistivity at 1e20 per cm³ changes by 0.3% without the finest mesh of wavevectors, by relaxation times, and by 11% if the second neighbours' own force constants come from the strain alone.", "One of the pure crystal's shear moduli can be found from its long waves in two ways, which elasticity requires to agree. As speeds of sound, they differ by 7% in r²SCAN, probably from errors in the supercell's most distant force constants. ", "The pure crystal's own force constants and scattering rates were calculated once beforehand, in 304 core-hours, which the runs below leave out.", "VASP prints its BRMIX warning once in a charged cell's first, rough run, since that starts from neutral atoms' density. That one is harmless."]}, "run_times": ["r²SCAN relaxation in VASP, 2 runs (80 to 160 atoms): 763 to 2,890 s each on 16 vCPUs (AMD EPYC).", "r²SCAN force constants in VASP, 3 runs (80 to 160 atoms): 1,110 to 2,008 s each on 16 vCPUs (Intel Xeon).", "the change in the force constants, and the supercell's stability, 4 runs: 2 s each on 4 vCPUs (AMD EPYC, Intel Xeon).", "the T-matrix, and the Boltzmann equation in phono3py, 3 runs: 194 to 227 s each on 16 vCPUs (AMD EPYC).", "the scattering's phase shifts, for any resonances, 3 runs: 70 to 78 s each on 16 vCPUs (AMD EPYC).", "HSE06 relaxation in VASP (80 atoms): 624 s on 16 vCPUs (AMD EPYC).", "HSE06 force constants in VASP (80 atoms): 2,108 s on 16 vCPUs (Intel Xeon).", "PBEsol relaxation in VASP (80 atoms): 111 s on 16 vCPUs (AMD EPYC).", "PBEsol force constants in VASP (80 atoms): 495 s on 16 vCPUs (AMD EPYC)."]}